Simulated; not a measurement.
{"formula": "(SCl3)(AsF6)", "space_group": "P2_12_12_1", "property": "relaxed structure and formation energy", "method": {"name": "r²SCAN+rVV10", "program": "dft", "known_error": "On crystals of molecules or chains in our tests, it missed measured formation enthalpies by 0.07 eV per atom and volumes by 3% on average; but in 131 F-rich crystals, r²SCAN+rVV10, mostly without a U, made every volume smaller than the measured one, by 6% on average. Its competing phases and elements may have used any of our builds. Put on one zero, their energies agreed within 0.13 meV per atom in nine of ten, but about one magnetic run in fifty ended in another state."}, "notes": ["The hull is built from a list of measured and predicted phases of these elements, in the same method. Most of those were relaxed by a learned potential and then loosely by DFT, which in a few left the potential's cell as it was.", "The cohesive energy is relative to free atoms, and not to free molecules.", "A label such as Cl1 counts that element's sites, in the structure's order.", "In a crystal of molecules, the gap in r²SCAN+rVV10 was typically 35 to 45% narrower than by G₀W₀ in our tests."], "structure": {"cell": {"a": 7.625, "b": 8.461, "c": 11.954}, "sites": [["As", "4a", 0.2013, 0.0326, 0.3152], ["S", "4a", 0.1535, 0.477, 0.4758], ["Cl", "4a", 0.1332, 0.5077, 0.8798], ["Cl", "4a", 0.1576, 0.6818, 0.5567], ["Cl", "4a", 0.2164, 0.3242, 0.5942], ["F", "4a", 0.0239, 0.9345, 0.3723], ["F", "4a", 0.0989, 0.0396, 0.1856], ["F", "4a", 0.107, 0.2141, 0.3501], ["F", "4a", 0.1188, 0.8686, 0.758], ["F", "4a", 0.1919, 0.9707, 0.9445], ["F", "4a", 0.2011, 0.147, 0.781]], "relaxed_in": "r²SCAN+rVV10", "before_relaxation": {"source": "a calculated one from the Materials Project", "space_group": "P2_12_12_1", "cell": {"a": 8.076, "b": 8.932, "c": 12.269}, "sites": [["As", "4a", 0.2059, 0.0308, 0.3127], ["S", "4a", 0.1593, 0.4747, 0.4751], ["Cl", "4a", 0.1419, 0.5098, 0.8788], ["Cl", "4a", 0.1654, 0.6684, 0.5553], ["Cl", "4a", 0.2219, 0.327, 0.5888], ["F", "4a", 0.0397, 0.9361, 0.3759], ["F", "4a", 0.0972, 0.0371, 0.1873], ["F", "4a", 0.1168, 0.2062, 0.3499], ["F", "4a", 0.1246, 0.874, 0.7502], ["F", "4a", 0.1815, 0.9715, 0.9376], ["F", "4a", 0.2037, 0.1434, 0.7756]]}}, "values": {"formation_energy_eV_per_atom": -1.632, "energy_above_hull_meV_per_atom": 0, "cohesive_energy_eV_per_atom": 3.03, "band_gap_eV": 4.13, "gap_is_direct": false, "least_direct_gap_eV": 4.14, "density_g_per_cm3": 2.82, "volume_Å3_per_atom": 17.53, "magnetic_order": "none", "dimensions_of_bonding": 0, "is_polar": false, "nearest_neighbours_Å": {"As–F": 1.73, "S–Cl": 1.98}, "neighbours": {"As": "6 F (1 at 1.73, 2 at 1.74 and 3 at 1.75 Å) [AsF₆ octahedron]", "S": "3 Cl (1 at 1.98 and 2 at 1.99 Å)", "Cl1, Cl2 and Cl3": "1 S at 1.98 to 1.99 Å", "F1, F2, F3, F4, F5 and F6": "1 As at 1.73 to 1.75 Å"}, "lowest_mixture_of_other_formulas": [{"formula": "(SF3)(AsF6)", "space_group": "P2_1/c", "share_of_atoms": 0.5, "formation_energy_eV_per_atom": -2.105, "structure_is_by_analogy": true}, {"formula": "(AsCl4)(AsF6)", "space_group": "P4/n", "share_of_atoms": 0.273, "formation_energy_eV_per_atom": -1.692, "structure_is_from": "the Materials Project"}, {"formula": "SCl4", "space_group": "C2/c", "share_of_atoms": 0.227, "formation_energy_eV_per_atom": -0.347, "structure_is_by_analogy": true}], "energy_above_that_mixture_meV_per_atom": -39}, "notes_on_the_results": {"notes": ["DFT reaches this structure both by itself and after a learned potential has taken the relaxation's first steps. No distortion of lower symmetry was looked for, except any that an order of spins or orbitals brings, so the crystal may be unstable against one.", "The strongest bonds, judged by their lengths, form separate AsF₆ and SCl₃ groups, and the shortest contact between those is Cl–F at 2.69 Å.", "The formation energy is relative to grey As, orthorhombic S₈, Cl₂ molecules and F₂ molecules.", "Another structure of this formula, one built by analogy with a form of AsSBr₃F₆, in space group P2_1/c, lies 4 meV per atom below the crystal, which counts as a tie, and has nearly the same volume.", "The relaxed crystal is itself among the listed phases, one from the Materials Project, and the Materials Project or the COD lists a sample in its space group.", "No moments survive from a start with parallel spins.", "The band gap is indirect, from a point near k = (0.27, 0, 0) to Γ. At their nearest, the two edges' k-points lie 0.22 Å⁻¹ apart. The least direct gap lies at a point near k = (0.23, 0, 0). Here k is in the reciprocal axes of the conventional cell."]}, "run_times": {"relaxation_and_ground_state": ["The learned potential PET-MAD, first guess at the structure, which DFT may not use (44 atoms): 24 s on 4 vCPUs (Intel Xeon).", "r²SCAN+rVV10 single point, 2 runs (44 atoms, 18 k-points, spin-polarised): 41 to 51 s each on 16 vCPUs (Intel Xeon).", "r²SCAN+rVV10 relaxation, 3 runs (44 atoms): from 25 s (8 k-points, 8 steps) to 2.0 min (18 k-points, 9 steps) on 16 vCPUs (Intel Xeon), summing to 3.2 min.", "r²SCAN+rVV10 single point with band energies, 3 runs (44 atoms, 18 k-points): from 15 s (bands at 6 k-points) to 71 s (bands at 16 k-points) on 16 vCPUs (Intel Xeon), summing to 2.3 min.", "Together these used 1.9 vCPU-hours."]}}